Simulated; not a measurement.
{"formula": "La2SiO4Te", "space_group": "Pbcm", "property": "relaxed structure and formation energy", "method": {"name": "r²SCAN", "program": "dft", "known_error": "On oxides and halides in our tests, it missed measured formation enthalpies by 0.07 eV per atom and volumes by 1% on average. Its competing phases and elements may have used one too. Put on one zero, their energies agreed within 0.13 meV per atom in nine of ten, but about one magnetic run in fifty ended in another state."}, "notes": ["A learned potential took the relaxation's first steps, and DFT finished it. No distortion of lower symmetry was looked for, except any that an order of spins or orbitals brings, so the crystal may be unstable against one.", "The values with spin–orbit coupling rest on a further run, with no atom moved. All the others leave it out.", "The hull is built from a list of measured and predicted phases of these elements, in the same method. Most of those were relaxed by a learned potential and then loosely by DFT, which in a few left the potential's cell as it was.", "A label such as La1 counts that element's sites, in the structure's order.", "Our list of phases has no other structure of this formula, so none was compared.", "The gap in r²SCAN is typically 20 to 30% too narrow, by our tests."], "structure": {"cell": {"a": 6.433, "b": 7.373, "c": 11.386}, "sites": [["La", "4c", 0.1114, 0.25, 0], ["La", "4d", 0.3895, 0.5423, 0.25], ["Si", "4c", 0.6131, 0.25, 0], ["O", "8e", 0.2351, 0.5814, 0.0358], ["O", "8e", 0.4547, 0.2273, 0.613], ["Te", "4d", 0.0986, 0.932, 0.25]], "relaxed_in": "r²SCAN", "before_relaxation": {"source": "a guess, made by putting other elements into another crystal's structure, and relaxing or resizing it with learned potentials", "space_group": "Pbcm", "cell": {"a": 6.437, "b": 7.334, "c": 11.357}, "sites": [["La", "4c", 0.1116, 0.25, 0], ["La", "4d", 0.3898, 0.5404, 0.25], ["Si", "4c", 0.6126, 0.25, 0], ["O", "8e", 0.2357, 0.58, 0.0347], ["O", "8e", 0.4543, 0.229, 0.6136], ["Te", "4d", 0.0954, 0.9295, 0.25]]}}, "values": {"formation_energy_eV_per_atom": -3.24, "energy_above_hull_meV_per_atom": 0, "cohesive_energy_eV_per_atom": 6.51, "band_gap_eV": 2.42, "gap_is_direct": false, "least_direct_gap_eV": 2.54, "density_g_per_cm3": 6.12, "volume_Å3_per_atom": 16.87, "magnetic_order": "none", "formation_energy_with_spin_orbit_eV_per_atom": -3.239, "band_gap_with_spin_orbit_eV": 2.35, "least_direct_gap_with_spin_orbit_eV": 2.48, "dimensions_of_bonding": 3, "is_polar": false, "nearest_neighbours_Å": {"Si–O": 1.63, "La–O": 2.51, "La–Te": 3.24}, "neighbours": {"La1": "6 O (2 at 2.56, 2 at 2.58 and 2 at 2.60 Å), 2 Si at 3.21 and 3.23 Å and 4 Te (2 at 3.42 and 2 at 3.69 Å)", "La2": "6 O (2 at 2.51, 2 at 2.56 and 2 at 2.65 Å), 2 Si at 3.23 Å and 3 Te (1 at 3.24, 1 at 3.39 and 1 at 3.43 Å)", "Si": "4 O (2 at 1.63 and 2 at 1.65 Å) [SiO₄ tetrahedron, angles 104 to 119°]", "O1": "1 Si at 1.63 Å and 3 La (1 at 2.58, 1 at 2.60 and 1 at 2.65 Å)", "O2": "1 Si at 1.65 Å and 3 La (1 at 2.51 and 2 at 2.56 Å)", "Te": "7 La at 3.24 to 3.69 Å"}, "shortest_distances_of_other_pairs_Å": {"La–La": 3.95, "Si–Si": 3.96}, "lowest_mixture_of_other_formulas": [{"formula": "La2Si2O7", "space_group": "P-1", "share_of_atoms": 0.688, "formation_energy_eV_per_atom": -3.49, "structure_is_from": "the Materials Project"}, {"formula": "La2Te3", "space_group": "Pnma", "share_of_atoms": 0.156, "formation_energy_eV_per_atom": -1.886, "structure_is_by_analogy": true}, {"formula": "La2O2Te", "space_group": "I4/mmm", "share_of_atoms": 0.156, "formation_energy_eV_per_atom": -3.302, "structure_is_from": "the Materials Project"}], "energy_above_that_mixture_meV_per_atom": -30}, "notes_on_the_results": {"notes": ["Through its 6 O and 4 Te, La1 shares faces with 6 La, edges with 4 La and 2 Si, and corners with 8 La and 2 Si. Through its 6 O and 3 Te, La2 shares faces with 6 La, edges with 2 La and 2 Si, and corners with 8 La and 2 Si. Through its 4 O, Si shares edges with 4 La, and corners with 4 La.", "The formation energy is relative to double hcp La, diamond Si, O₂ molecules and trigonal Te.", "The relaxed crystal is itself among the listed phases, one built by analogy with a form of Ce₂SiO₄Te.", "No moments survive from a start with parallel spins.", "The band gap is indirect, from Γ to the zone-boundary point k = (0.5, 0, 0). The least direct gap lies at the zone-boundary point k = (0.5, 0, 0). Here k is in the reciprocal axes of the conventional cell."]}, "run_times": {"relaxation_and_ground_state": ["The learned potential PET-MAD, first guess at the structure, which DFT may not use (32 atoms): 16 s on 4 vCPUs (AMD EPYC).", "r²SCAN single point, 2 runs (32 atoms, 18 k-points): 25 s and 49 s (spin-polarised) on 4 vCPUs (AMD EPYC).", "r²SCAN single point (32 atoms, 90 k-points): 19 s on 16 vCPUs (AMD EPYC).", "r²SCAN relaxation (32 atoms, 18 k-points, 5 steps): 16 s on 16 vCPUs (AMD EPYC).", "r²SCAN single point with band energies (32 atoms, 18 k-points, bands at 59 k-points): 26 s on 16 vCPUs (AMD EPYC).", "r²SCAN single point with band energies (32 atoms, 18 k-points, bands at 8 k-points): 27 s on 4 vCPUs (AMD EPYC).", "r²SCAN+SOC single point with band energies (32 atoms, 18 k-points, bands at 14 k-points): 47 s on 16 vCPUs (AMD EPYC).", "Together these used 37 vCPU-minutes."]}}